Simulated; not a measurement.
{"formula": "PbMn2Br6", "space_group": "C2/m", "property": "magnetic ground state among collinear orders", "method": {"name": "r²SCAN+U+rVV10 (U = 1.7 eV on Mn)", "program": "dft", "known_error": "On oxides and halides with a U in our tests, it told rightly whether a magnet has a net moment or is an antiferromagnet in 158 of 184, missed measured ordered moments by 0.3 μB on average, and gave an order to 10 of 11 that really have none. Its competing phases and elements may have used any of our builds. Put on one zero, their energies agreed within 0.13 meV per atom in nine of ten, but about one magnetic run in fifty ended in another state."}, "notes": ["The moments are spins alone, and a site's is that within a sphere whose radius is about 0.4 of its atom's shortest bond.", "A label such as Br1 counts that element's sites, in the structure's order.", "The values with spin–orbit coupling rest on a further run, with no atom moved and the spins started along c. All the others leave it out.", "In our tests on five chlorides and bromides, the gap in r²SCAN with a U was up to 1.5 eV too narrow.", "With spin–orbit coupling a gap in r²SCAN+U+rVV10 is usually too narrow, so it needn't be nearer the real one than the gap without."], "caution": "Some of these results are doubtful; see the notes after them.", "structure": {"cell": {"a": 16.864, "b": 3.991, "c": 8.116, "beta": 99.77}, "sites": [["Pb", "2a", 0, 0, 0], ["Mn", "4i", 0.3292, 0, 0.6557], ["Br", "4i", 0.1681, 0, 0.5731], ["Br", "4i", 0.1797, 0, 0.119], ["Br", "4i", 0.491, 0, 0.7213]], "relaxed_in": "r²SCAN+U+rVV10 (U = 1.7 eV on Mn)", "starting_structure": "a calculated one from the Alexandria database"}, "values": {"magnetic_order": "antiferromagnetic", "kind_of_order_is_decided_in_this_method": true, "net_moment_μB_per_formula_unit": 0.0, "site_moments_μB": {"Mn": [4.57, -4.57], "Br1": [0.06, -0.06], "Br2": [0.04, -0.04]}, "with_spin_orbit": {"sizes_of_spin_moments_μB": {"Mn": 4.57}}, "without_it_on_the_same_k_points": {"sizes_of_spin_moments_μB": {"Mn": 4.57}}, "list_of_orders": [{"order": "the ground state's order (spins opposed in none of the Mn–Mn pairs at 3.90 Å, all at 6.67 Å and none at 6.89 Å)", "energy_meV_per_magnetic_atom": -0.7}, {"order": "spins opposed in none of the Mn–Mn pairs at 3.90 Å, all at 6.67 Å and all at 6.89 Å", "energy_meV_per_magnetic_atom": -0.5}, {"order": "spins opposed in none of the Mn–Mn pairs at 3.90 Å, none at 6.67 Å and all at 6.89 Å", "energy_meV_per_magnetic_atom": -0.4}, {"order": "parallel spins", "energy_meV_per_magnetic_atom": 0}, {"order": "spins opposed in all of the Mn–Mn pairs at 3.90 Å, all at 6.67 Å and all at 6.89 Å", "energy_meV_per_magnetic_atom": 1.6}]}, "ground_state": {"method": "r²SCAN+U+rVV10", "program": "dft", "energy_above_hull_meV_per_atom": 31}, "notes_on_the_results": {"notes": ["By their coarse meshes of k-points, the list's energies can be several meV off.", "Spins are parallel out to 3.99 Å, and opposed in all of the Mn–Mn pairs at 6.67 Å and in none at 6.86 Å. The spins form (100) layers 2.6 to 5.7 Å apart, two up and two down.", "This is the lowest state found from 18 collinear starts. The list's distances and energies, per Mn, are from rougher runs with fewer k-points, on the structure relaxed from parallel spins. With the full k-points, and relaxed only where that promised a gain, this state lies 0.6 meV per Mn below parallel spins. Relaxing this order promised next to no gain, so its structure is the one to which the parallel start relaxed. The list leaves out further states, from +1.5 up."]}}